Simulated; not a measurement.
{"formula": "HfZr3Mn8", "space_group": "R3m", "property": "magnetic moments under pressure", "method": {"name": "r²SCAN, from cells of slightly less and more volume with the shape and atoms relaxed, at 0 K", "program": "dft", "known_error": "In our tests of r²SCAN on three strongly magnetic metals, the net moment's fall with pressure was within 12% of the measured one in two of them, but three times too small in YFe₂, and in 29 crystals whose d ln m/d ln V was 1 or more, another meta-GGA found no magnetic order in half, and typically differed by a factor of two in the rest."}, "notes": ["r²SCAN can give V, Cr or Mn moments that are too large, or that the real metal lacks, and may then make it far too soft. In one test, on ten metals in which a third or more of the atoms were of those elements and had at least 1 μB, three bulk moduli were 24 to 43% below the measured ones, and the rest within 18%.", "The values leave out spin–orbit coupling.", "The remaining notes are on the crystal's structure and ground state.", "r²SCAN can give a metal moments that are too large, or that the real one lacks, and can choose the wrong order.", "r²SCAN's large moments on Mn made several metals' volumes over 5% too large in our tests."], "caution": "The crystal's structure or ground state is in some doubt; see the notes after the results.", "structure": {"cell": {"a": 5.174, "c": 25.456}, "sites": [["Hf", "3a", 0, 0, 0], ["Zr", "3a", 0, 0, 0.1234], ["Zr", "3a", 0, 0, 0.4996], ["Zr", "3a", 0, 0, 0.624], ["Mn", "3a", 0, 0, 0.3123], ["Mn", "3a", 0, 0, 0.8109], ["Mn", "9b", 0.1663, 0.8337, 0.8954], ["Mn", "9b", 0.1667, 0.8333, 0.3944]], "relaxed_in": "r²SCAN", "starting_structure": "a calculated one from the Alexandria database"}, "values": {"log_moment_slope_with_log_volume": 1.43, "hydrostatic_bulk_modulus_GPa": 78.1}, "ground_state": {"method": "r²SCAN", "program": "dft", "energy_above_hull_meV_per_atom": 35, "magnetic_order": "ferrimagnetic", "kind_of_order_is_decided_in_this_method": false}, "notes_on_the_results": {"notes": ["With 2% less and more volume (steps of 0.02 in ln V), and the shape and atoms relaxed, in the same magnetic order, the pressure changes by +1.61 and −1.52 GPa, which is a bulk modulus of 78.1 GPa. Each 1% of volume changes a by 0.33% and c by 0.33%.", "The integral of the spin density's size, which is 2.49 μB per atom, changes by −2.94% when squeezed and by +2.78% when stretched, so d ln m/d ln V is 1.43. The net moment changes by −0.058 and +0.027 μB per formula unit.", "The remaining notes are on the crystal's structure and ground state.", "The magnetic order is undecided, since the lowest states are too close to rank with confidence.", "In its magnetic order, a distortion strains the crystal by up to 1.7% and shifts atoms by up to 0.10 Å, which is averaged out in the structure that is given."]}, "run_times": {"this_property": ["r²SCAN relaxation in a fixed cell, 7 runs (12 atoms, 480 k-points, spin-polarised): from 88 s (3 steps) to 4.5 min (4 steps) on 16 vCPUs, summing to 18 min."]}}